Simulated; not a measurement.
{"subject": "Diffusion of one Zn adatom on bare InAs(110)", "series": ["Adatoms on bare InAs(110), in which the adatom changes", "Zn adatoms on bare faces of compounds and semiconductors, in which the substrate changes"], "substrate": "The cell has In₃₀As₃₀ and one adatom, in 12.90 × 12.16 Å at 90°, and is 24.6 Å high. The slab was cut from the bulk crystal, with 5 atomic layers and a bare, relaxed back. The lowest 2 are held. Its lattice constants are r²SCAN+rVV10's. The clean slab was relaxed in each semilocal method, also from one random shake, which found nothing lower by over 0.02 eV.", "method": {"r²SCAN+rVV10": "Plane-wave PAW in our DFT code, with a cutoff of 450 eV (the middle of a smooth one), 2 × 2 k-points shifted off Γ, Gaussian smearing of 0.01 eV extrapolated to zero, and a dipole correction. Spin is collinear, with a free moment. Each site and saddle is converged to 0.03 eV/Å on DFT's own forces, and each saddle's DFT curvature along its path is negative or nearly zero, unless a doubt says otherwise. Forces had an SCF tolerance of 1e-6 eV an atom, which is looser than the default. Each energy had the default, and the program's search for lower electronic states.", "rev-vdW-DF2": "Converged in the same way in the same cell, with a cutoff of 420 eV. Its points began at r²SCAN+rVV10's, and it had no search of its own for other sites or paths.", "PBEsol": "Converged in the same way in the same cell, with a cutoff of 420 eV. Its points began at r²SCAN+rVV10's, and it had no search of its own for other sites or paths.", "HSE06+D3(BJ)": "Single points on r²SCAN+rVV10's structures, at 420 eV, with the search for lower electronic states. D3 has its published weights, under which its coefficients can jump along a path, so the barriers are HSE06's without it. Only each route's highest saddle was repeated.", "search": "The learned potential PET-MAD-S v1.6.0, corrected to this case's 36 r²SCAN+rVV10 points, proposed the structures. From 16 unlike places it found 1 site and traced 3 paths between sites. Exchange with the surface's atoms isn't covered. Every energy here is DFT's, but which sites a saddle joins, and the stability of each point in other directions, rest on that corrected potential. One more round let routes stop at minima beneath the surface that lie above the lowest site, and gave no clearly lower route on the corrected potential.", "left_out": "The energies have no zero-point or thermal part, and no spin–orbit coupling. The cell is neutral, and the surface has no defects but those named."}, "known_errors": ["Against 87 measured barriers on flat faces, mostly of metals, r²SCAN+rVV10's median error is 26% (0.08 eV), more often too high than too low, which misses our mark of 20%. Between cases that share an adatom or a substrate and differ by over 0.1 eV, it has the right order in 169 of 186 pairs, with a mean error of 47% of the mean difference. The measurements have errors too, and those of different laboratories sometimes differ severalfold. Only 9 of them aren't on metals (Ge(001), Si(001), TiO2(110), graphene), and there the median error is 31% (0.09 eV), or 26% in PBEsol.", "Against 26 measured adsorption energies of metal atoms, nearly all on metals, r²SCAN+rVV10's median error is 26% (0.53 eV; always guessing the measured median gives 15%), and it binds too strongly in 21. That misses our mark of 10%.", "A harder search from other starts, begun on another potential, was made for 19 random cases of this sort (4 slower ones, on the less symmetric faces above all, had not ended, and may do worse). It changed 1 of 18 barriers by over 0.03 eV (+0.12 eV), and 3 more had a value in only one of the searches. Rearranged structures are only met by chance, and it met one over 0.1 eV below the usual search's lowest in 4 of those cases. In one its lowest site was 0.1 eV (3%) lower.", "Thicker or wider slabs of this sort weren't tried with an adatom."], "meanings": "An adsorption energy is from the clean slab and the free atom, and is negative where the atom binds. A barrier for hopping is the highest saddle on the lowest route that was found from the adatom's lowest site to a copy of it, less that site's energy. A structure counts as rearranged, and not as a site, if an atom of the slab has left its place, or if the adatom lies over 2 Å below where it would touch the slab from above (by covalent radii).", "energies_eV": {"barrier for hopping, in the easiest direction": {"r²SCAN+rVV10": 0.488, "rev-vdW-DF2": 0.365, "PBEsol": 0.407, "HSE06": 0.473}, "barrier for hopping, in any other direction": {"r²SCAN+rVV10": 0.793, "rev-vdW-DF2": 0.521, "PBEsol": 0.68, "HSE06": 0.572}, "adsorption energy": {"r²SCAN+rVV10": -0.991, "rev-vdW-DF2": -0.659, "PBEsol": -0.918, "HSE06+D3(BJ)": -0.95}}, "agreement_between_methods": ["The barrier for hopping spans 0.123 eV among these 4 methods, or 28% of their mean size.", "The adsorption energy spans 0.332 eV among these 4 methods, or 38% of their mean size.", "They agree on the sign of each energy that more than one of them gives."], "second_code": "r²SCAN+rVV10 single points in VASP, on our DFT code's structures in that functional, at 600 eV and with its own PAW datasets, put the barrier for hopping in the easiest direction at 0.487 eV. That is -0.001 eV (-0%) from our DFT code's, and VASP's largest force on a free atom is 0.02 eV/Å.", "rates_per_second": {"about": "At 25, 100, 250 and 400 °C, for crossing one copy of that saddle from the site that its barrier counts from, by transition-state theory with no tunnelling or recrossing. Every method takes r²SCAN+rVV10's prefactors, which treat the adatom alone, on a held slab, as a quantum harmonic oscillator. The prefactors haven't been checked against measurements, and an error of 0.1 eV in a barrier changes a rate 49-fold at 25 °C and 5.6-fold at 400 °C.", "hopping, in the easiest direction": {"prefactor": "3.5e12, 3.5e12, 3.5e12, 3.5e12 (from vibrations of 1.5, 2.5 and 4.9 THz at the site, and 1.8 and 3.0 THz across the saddle)", "r²SCAN+rVV10": "2.0e4, 9.0e5, 6.9e7, 7.7e8", "rev-vdW-DF2": "2.4e6, 4.1e7, 1.1e9, 6.4e9", "PBEsol": "4.6e5, 1.1e7, 4.2e8, 3.1e9", "HSE06": "3.6e4, 1.4e6, 9.6e7, 9.9e8", "fastest_over_slowest": "1.2e2, 46, 15, 8.3"}, "hopping, in any other direction": {"prefactor": "2.2e13, 2.2e13, 2.2e13, 2.2e13 (from vibrations of 1.5, 2.5 and 4.9 THz at the site, and 0.8 and 1.1 THz across the saddle)", "r²SCAN+rVV10": "8.8e-1, 4.3e2, 5.0e5, 2.5e7", "rev-vdW-DF2": "3.5e4, 2.0e6, 2.1e8, 2.7e9", "PBEsol": "7.1e1, 1.4e4, 6.1e6, 1.8e8", "HSE06": "4.8e3, 4.1e5, 6.7e7, 1.1e9", "fastest_over_slowest": "4.0e4, 4.7e3, 4.2e2, 1.1e2"}}, "routes_in_r²SCAN+rVV10": {"barrier for hopping, in the easiest direction": "The route runs along the [1-10] chains. On the corrected potential the route has 2 moves, of 2.6 and 1.7 Å, and advances by (4.3, 0.0) Å.", "barrier for hopping, in any other direction": "The route runs across the [1-10] chains. On the corrected potential the route has 1 move, of 6.1 Å, and advances by (0.0, 6.1) Å."}, "sites_and_saddles_in_r²SCAN+rVV10": {"lowest site": {"nearest_neighbours_A": "1 As at 2.54, 1 In at 2.64", "height_over_the_clean_slab's_outermost_atom_A": 0.65, "most_displaced_atom_of_the_slab": "In, by 0.60 Å", "adatom's_Bader_charge_e": 0.21, "adatom's_Hirshfeld_moment_muB": 0.0, "highest_filled_and_lowest_empty_level_at_the_sampled_k_points_from_the_vacuum_eV": {"r²SCAN+rVV10": [-5.16, -3.64], "HSE06+D3(BJ)": [-5.24, -3.44]}, "atoms_around_the_adatom_A": "Zn 0.00 0.00 0.00; As 1.22 -2.09 -0.78; In -0.76 2.36 -0.92; As -0.85 0.85 -3.14; In 1.26 -0.71 -3.12; As -2.99 -2.00 -0.67; In -0.96 -3.40 -1.43"}, "saddle of the hop in the easiest direction": {"energy_over_the_lowest_site_eV": 0.488, "nearest_neighbours_A": "1 As at 2.68, 2 In at 3.15, 1 In at 3.29", "height_over_the_clean_slab's_outermost_atom_A": 0.56, "most_displaced_atom_of_the_slab": "In, by 0.23 Å", "adatom's_Bader_charge_e": 0.07, "adatom's_Hirshfeld_moment_muB": 0.0, "highest_filled_and_lowest_empty_level_at_the_sampled_k_points_from_the_vacuum_eV": {"r²SCAN+rVV10": [-4.99, -3.92], "HSE06+D3(BJ)": [-5.03, -3.69]}, "adatom's_rough_share_of_the_motion_along_the_path": 0.64, "atoms_around_the_adatom_A": "Zn 0.00 0.00 0.00; As 0.00 -2.60 -0.66; In 2.01 2.15 -1.13; In -2.01 2.15 -1.13; In 0.00 -1.29 -3.02; As -2.13 0.28 -2.97; As 2.13 0.28 -2.97; As 0.00 3.74 -0.59"}, "saddle of the hop in another direction": {"energy_over_the_lowest_site_eV": 0.793, "nearest_neighbours_A": "1 As at 3.25, 1 As at 3.26, 1 In at 3.48", "height_over_the_clean_slab's_outermost_atom_A": 2.45, "most_displaced_atom_of_the_slab": "In, by 0.04 Å", "adatom's_Bader_charge_e": 0.03, "adatom's_Hirshfeld_moment_muB": 0.0, "highest_filled_and_lowest_empty_level_at_the_sampled_k_points_from_the_vacuum_eV": {"r²SCAN+rVV10": [-5.31, -3.79], "HSE06+D3(BJ)": [-5.36, -3.6]}, "adatom's_rough_share_of_the_motion_along_the_path": 0.99, "atoms_around_the_adatom_A": "Zn 0.00 0.00 0.00; As 2.14 -0.17 -2.44; As -2.16 -0.17 -2.44; In -0.01 -1.48 -3.15; In 2.15 1.12 -4.77; In -2.17 1.12 -4.77"}}, "clean_surface": {"band_edges_on_a_Γ_centred_2x2_mesh_from_the_vacuum_eV": {"r²SCAN+rVV10": [-5.1, -4.14], "HSE06+D3(BJ)": [-5.23, -3.97]}, "the_same_at_the_k_points_of_the_adatom's_runs,_which_can_miss_the_edges": {"r²SCAN+rVV10": [-5.4, -3.71], "HSE06+D3(BJ)": [-5.54, -3.54]}}, "free_atom": {"moment_muB": {"r²SCAN+rVV10": 0.0, "rev-vdW-DF2": 0.0, "PBEsol": 0.0, "HSE06+D3(BJ)": 0.0}}, "run_times": ["r²SCAN+rVV10 relaxation of a clean slab in our DFT code (60 atoms): 108 s on 16 vCPUs (AMD EPYC).", "search for sites and paths on the learned potential PET-MAD-S v1.6.0 (61 atoms): 98 s on 8 vCPUs (Intel Xeon).", "r²SCAN+rVV10 single points that steer the search in our DFT code, 15 runs (61 atoms): 10 to 17 s each on one H100.", "search for sites and paths on the learned potential PET-MAD-S v1.6.0, corrected to the DFT points so far, 4 runs (61 atoms): 172 to 500 s each on 8 vCPUs (AMD EPYC, Intel Xeon).", "r²SCAN+rVV10 points that settle a minimum, and its search for lower states, in our DFT code (61 atoms): 27 s on one H100.", "r²SCAN+rVV10 points that settle a saddle, and its search for lower states, in our DFT code, 2 runs (61 atoms): 32 to 47 s each on one H100.", "r²SCAN+rVV10 single point of a clean slab, with the search for lower states, in our DFT code (60 atoms): 151 s on 16 vCPUs (AMD EPYC).", "r²SCAN+rVV10 states of a free atom in our DFT code (1 atoms): 23 s on 8 vCPUs (AMD EPYC).", "r²SCAN+rVV10 single point of a clean slab, for its band edges, in our DFT code (60 atoms): 16 s on one H200.", "r²SCAN+rVV10 single points for the adatom's vibrations in our DFT code, 3 runs (61 atoms): 17 to 18 s each on one H100.", "rev-vdW-DF2 relaxation of a clean slab in our DFT code, 2 runs (60 atoms): 60 to 90 s each on 16 vCPUs (AMD EPYC).", "rev-vdW-DF2 single point of a clean slab, with the search for lower states, in our DFT code (60 atoms): 99 s on 16 vCPUs (AMD EPYC).", "rev-vdW-DF2 states of a free atom in our DFT code (1 atoms): 14 s on 8 vCPUs (AMD EPYC).", "rev-vdW-DF2 points that settle a minimum, and its search for lower states, in our DFT code (61 atoms): 47 s on one H100.", "rev-vdW-DF2 points that settle a saddle, and its search for lower states, in our DFT code, 2 runs (61 atoms): 31 to 42 s each on one H100.", "PBEsol relaxation of a clean slab in our DFT code, 2 runs (60 atoms): 11 to 75 s each on 16 vCPUs (AMD EPYC).", "PBEsol single point of a clean slab, with the search for lower states, in our DFT code (60 atoms): 97 s on 16 vCPUs (AMD EPYC).", "PBEsol states of a free atom in our DFT code (1 atoms): 11 s on 8 vCPUs (AMD EPYC).", "PBEsol points that settle a minimum, and its search for lower states, in our DFT code (61 atoms): 30 s on one H100.", "PBEsol points that settle a saddle, and its search for lower states, in our DFT code, 2 runs (61 atoms): 34 to 39 s each on one H100.", "HSE06+D3(BJ) single point of a clean slab, with the search for lower states, in our DFT code (60 atoms): 39 s on one H200.", "HSE06+D3(BJ) states of a free atom in our DFT code (1 atoms): 31 s on 8 vCPUs (AMD EPYC 9755).", "HSE06+D3(BJ) single point of a clean slab, for its band edges, in our DFT code (60 atoms): 11 s on one H200.", "HSE06+D3(BJ) single points, with the search for lower states, in our DFT code (61 atoms): 74 s on one H100."]}